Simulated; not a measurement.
{"formula": "Mn4Nb2O9", "space_group": "P-3c1", "property": "the electronic and static permittivities, Born charges and optical vibrations at Γ", "method": {"name": "the dielectric response, starting from the crystal as relaxed in HSE06", "program": "our DFT code", "run_in": "HSE06", "as_run": ["Our DFT code calculated the response to a field and the vibrations at Γ by perturbation theory in HSE06, for the relaxed crystal, in its magnetic order. The force constants come from a coarser k-mesh than usual, on which soft polar vibrations come out too soft."], "by_quantity": ["birefringence: HSE06, of the electrons alone, at long wavelengths; in size", "refractive index: HSE06, of the electrons alone, at long wavelengths"], "in_general": "Perturbation theory gives the electronic permittivity and, except in most magnets, the Born charges. Where it can't take the ground state's functional, another stands in. Harmonic vibrations give the ions' part. Against measurements, r²SCAN's electronic permittivity was typically 5% off (HSE06's 2%), at worst 31% high or 66% low, and the top frequency 3%. Across 120 crystals, r²SCAN's static permittivity was typically 4% off below 20, and 21% above. Our DFT code gives the electrons' response and force constants. A repeat uses VASP. Our own scripts take slopes where runs give only forces or Berry phases, impose symmetry and sum rules, find the modes, and apply Gonze and Lee's formulas."}, "notes": ["Our DFT code calculated the response to a field and the vibrations at Γ by perturbation theory in HSE06, for the relaxed crystal, in its magnetic order. The force constants come from a coarser k-mesh than usual, on which soft polar vibrations come out too soft."], "values": {"electronic_permittivity": 4.57, "static_permittivity": 18.6, "refractive_index": 2.137, "birefringence": 0.075, "lowest_optical_vibration_at_Γ_in_cm⁻¹": 67, "highest_vibration_at_Γ_without_the_longitudinal_shift_in_cm⁻¹": 787, "highest_vibration_at_Γ_with_the_longitudinal_shift_in_cm⁻¹": 787}, "structure": {"cell": {"a": 5.308, "c": 14.313}, "sites": [["Mn", "4d", "1/3", "2/3", 0.018], ["Mn", "4d", "1/3", "2/3", 0.3016], ["Nb", "4c", 0, 0, 0.1426], ["O", "6f", 0.2772, 0, 0.25], ["O", "12g", 0.0264, 0.3338, 0.9138]], "relaxed_in": "HSE06", "starting_structure": "a measured one from the Crystallography Open Database"}, "notes_on_the_results": {"notes": ["Electronic permittivity ε∞, with the ions held: 4.67 in the plane of a and b and 4.36 along c, with a mean of 4.57. Well below the gap and above the vibrations, the mean gives a refractive index of 2.137, and the birefringence is 0.075, with the lower index for a field along c.", "Born charges in e, as means over directions: Mn1 +2.74, Mn2 +2.39 (principal values +1.82, +2.68 and +2.68), Nb +5.76, O1 −2.42 (principal values −2.99, −2.67 and −1.60), O2 −2.42 (principal values −4.10, −1.78 and −1.38).", "Static permittivity, with the ions free and the cell held: 17.8 in the plane of a and b and 20.2 along c, with a mean of 18.6. Of the 14.0 that the ions add to the mean, 2.10 comes from the vibration at 231 cm⁻¹ (kinetic energy 60% Mn and 38% O), 1.93 from that at 272 cm⁻¹ (70% O and 28% Nb) and 1.69 from that at 207 cm⁻¹ (84% Mn and 15% O). The lowest vibration that adds 0.1 or more is at 67 cm⁻¹ (45% Mn, 35% Nb and 20% O), and adds 0.28. The polar vibrations' mean frequency, weighted by what each adds and taken over inverse squares, is 209 cm⁻¹.", "Optical vibrations at Γ, without the longitudinal shift, run from 67 to 787 cm⁻¹, and number 87. The lowest one's kinetic energy is 45% Mn, 35% Nb and 20% O, and the highest one's 95% O. With the field that a long polar wave brings, the polar vibrations reach 772 cm⁻¹ at most, so the highest frequency is still the 787 of one that isn't polar."]}, "run_times": {"this_calculation": ["Our DFT code, HSE06 DFPT Γ-point phonons with their ground state (30 atoms, 36 k-points, spin-polarised): 3.8 h on 32 vCPUs (Intel Xeon).", "Our DFT code, HSE06 single point (30 atoms, 36 k-points, spin-polarised): 80 s on 16 vCPUs (AMD EPYC).", "Our DFT code, HSE06 DFPT permittivity and Born charges with their ground state (30 atoms, 36 k-points, spin-polarised): 17 min on 32 vCPUs (Intel Xeon).", "Together these used 131 vCPU-hours."]}}